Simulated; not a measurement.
{"formula": "GeO2", "space_group": "C2", "property": "band gap under pressure", "method": {"name": "r²SCAN, from cells of slightly less and more volume with the shape and atoms relaxed, at 0 K", "program": "dft", "known_error": "In our tests of r²SCAN on nine mostly stiff crystals without moments, the gap's dE/d ln V was on average 1.0 eV from the measured one and its dE/dP 7 meV per GPa, though a soft crystal's error per GPa can be many times that."}, "notes": ["The remaining notes are on the crystal's structure and ground state.", "The gap in r²SCAN is typically 20 to 30% too narrow, by our tests."], "structure": {"cell": {"a": 5.175, "b": 8.785, "c": 8.563, "beta": 93.3}, "sites": [["Ge", "4c", 0.042, 0, 0.1875], ["Ge", "4c", 0.0474, 0.6654, 0.3148], ["O", "2a", 0, 0.0759, 0], ["O", "2b", 0, 0.7378, 0.5], ["O", "4c", 0.0485, 0.809, 0.8172], ["O", "4c", 0.1283, 0.1138, 0.6871], ["O", "4c", 0.1356, 0.505, 0.7393]], "relaxed_in": "r²SCAN", "starting_structure": "a calculated one from the Alexandria database"}, "values": {"gap_slope_with_pressure_meV_per_GPa": 46.3, "gap_slope_with_log_volume_eV": -1.29, "least_direct_gap_slope_with_log_volume_eV": -1.5, "hydrostatic_bulk_modulus_GPa": 27.9}, "measured": ["Measured on GeO2 (amorphous): bulk modulus 23 GPa.", "Measured on GeO2 (rutile, P42/mnm): bulk modulus 258 GPa (K' assumed 7).", "Measured on GeO2 (rutile, P42/mnm): bulk modulus 257.6 GPa (ultrasonics)."], "ground_state": {"method": "r²SCAN", "program": "dft", "energy_above_hull_meV_per_atom": 82, "band_gap_eV": 4.39, "magnetic_order": "none"}, "notes_on_the_results": {"notes": ["With 2% less and more volume (steps of 0.02 in ln V), and the shape and atoms relaxed, the pressure changes by +0.57 and −0.55 GPa, which is a bulk modulus of 27.9 GPa. Each 1% of volume changes a by 0.36%, b by 0.39% and c by 0.24%, and the angles too.", "The r²SCAN gap changes by +23 meV when squeezed and by −29 meV when stretched, so dE/d ln V is −1.29 eV and dE/dP is 46.3 meV per GPa.", "The least direct gap changes by +26 meV when squeezed and by −34 meV when stretched, so its dE/d ln V is −1.50 eV and its dE/dP is 53.7 meV per GPa.", "The remaining notes are on the crystal's structure and ground state.", "The crystal lies 82 meV per atom above another structure of this formula, one from the Materials Project in space group P4_2/mnm."]}, "run_times": {"this_property": ["r²SCAN relaxation in a fixed cell, 9 runs (12 atoms, 196 k-points): from 11 s (1 step) to 25 s (5 steps) on 16 vCPUs (AMD EPYC), summing to 2.5 min.", "r²SCAN single point with band energies, 3 runs (12 atoms, 48 k-points, bands at 56 k-points): 16 to 18 s each on 4 vCPUs (AMD EPYC), summing to 51 s.", "Together these used 43 vCPU-minutes."]}}